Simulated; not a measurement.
{"formula": "KAgHfCl6", "space_group": "P-31c", "property": "effective masses", "method": {"name": "r²SCAN+rVV10 without spin–orbit coupling or phonons, as the bare bands' conductivity masses, averaged over each edge's carriers at 300 K", "program": "The DFT code and BoltzTraP2 26.3.1"}, "notes": ["A carrier's mass is the harmonic mean over directions.", "The distance to the next band is the least at one k-point, among the states within 0.1 eV of the edge.", "Spin–orbit coupling splits a degenerate valence top, and can make the holes' density-of-states mass lighter.", "Values are capped at 50 mₑ. A heavier mass is only rough, and the interpolation's noise can make it far too light.", "The remaining notes are on the crystal's structure and ground state.", "r²SCAN+rVV10 puts Cu's and Ag's filled d levels too high, so such a compound's gap is typically 1 to 2 eV too narrow, and can close."], "caution": "Some of these results are doubtful; see the notes after them.", "values": {"electron_mass_mₑ": 5.1, "electron_masses_by_direction_mₑ": {"in the ab plane": 3.5, "along c": "over 50"}, "electron_density_of_states_mass_mₑ": 4.9, "effective_density_of_conduction_states_at_300_K_per_cm3": 2.7e+20, "conduction_bottom_at": "Γ", "distance_to_the_next_conduction_band_eV": 0.0, "hole_mass_mₑ": 18, "hole_masses_by_direction_mₑ": {"in the ab plane": 13, "along c": "over 50"}, "hole_density_of_states_mass_mₑ": 24, "effective_density_of_valence_states_at_300_K_per_cm3": 2.9e+21, "valence_top_at": "Γ", "distance_to_the_next_valence_band_eV": 0.0}, "structure": {"cell": {"a": 6.834, "c": 12.708}, "sites": [["K", "2b", 0, 0, 0], ["Ag", "2c", "1/3", "2/3", 0.25], ["Hf", "2d", "2/3", "1/3", 0.25], ["Cl", "12i", 0.0316, 0.3847, 0.6373]], "relaxed_in": "r²SCAN+rVV10", "starting_structure": "a calculated one from the Alexandria database"}, "ground_state": {"method": "r²SCAN+rVV10", "program": "dft", "energy_above_hull_meV_per_atom": 31, "magnetic_order": "none"}, "notes_on_the_results": {"notes": ["Electrons, whose edge lies at Γ: 3.53 mₑ in the ab plane and 57 along c, with a harmonic mean of 5.13. Their density-of-states mass, with all bands and valleys, is 4.93 mₑ. At the edge's own wavevector, the next band lies 0.03 eV higher. Among the states within 0.1 eV of the edge, that vertical distance falls to zero.", "Holes, whose edge lies at Γ: 12.9 mₑ in the ab plane and 73 along c, with a harmonic mean of 17.8. Their density-of-states mass, with all bands and valleys, is 23.7 mₑ. Two bands meet at the edge, to within 5 meV."], "on_the_method": {"known_error": "We have no test on bands as narrow as its electrons' and holes', whose masses depend strongly on the functional, and whose real carriers often hop as small polarons."}}, "run_times": {"this_property": ["r²SCAN+rVV10 single point with band energies, 4 runs (18 atoms, 32 k-points): from 5 s (bands at 24 k-points) to 82 s (bands at 320 k-points) on 16 vCPUs, summing to 2.2 min.", "r²SCAN+rVV10 single point with band energies (18 atoms, 32 k-points, bands at 1 k-point): 13 s on 4 vCPUs (Intel Xeon).", "BoltzTraP2, band interpolation and Boltzmann transport (18 atoms, 10 bands, 31 irreducible k-points): 4 s on 4 vCPUs (AMD EPYC).", "Together these used 36 vCPU-minutes."]}}